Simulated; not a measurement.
{"formula": "Rb2NaPaS4", "space_group": "P2/m", "property": "relaxed structure and formation energy", "method": {"name": "r²SCAN+rVV10", "program": "dft", "known_error": "On compounds of Pa to Cm in our tests, with or without rVV10, it missed over 50 measured formation enthalpies by 0.07 to 0.08 eV per atom and 147 volumes by 2.2% on average. Its competing phases and elements may have used any of our builds. Put on one zero, their energies agreed within 0.13 meV per atom in nine of ten, but about one magnetic run in fifty ended in another state."}, "notes": ["A learned potential took the relaxation's first steps, and DFT finished it. No distortion of lower symmetry was looked for, except any that an order of spins or orbitals brings, so the crystal may be unstable against one.", "The values with spin–orbit coupling rest on a further run, with no atom moved. All the others leave it out. With Pa to Cm we haven't tested the coupling's effect on the formation energy against measurement, and it can differ much between functionals and between programs.", "The hull is built from a list of measured and predicted phases of these elements, in the same method. Most of those were relaxed by a learned potential and then loosely by DFT, which in a few left the potential's cell as it was.", "In our tests the cohesive energies of Th to Cm missed by up to 1 eV per atom.", "A label such as Rb1 counts that element's sites, in the structure's order.", "The formation energy is relative to bcc Rb, bcc Na, tetragonal Pa and orthorhombic S₈.", "Our list of phases has no other structure of this formula, so none was compared.", "Few compounds of Pa have been made, so a missing competing phase is likelier than usual.", "Protactinium has no stable isotope, so this crystal is radioactive.", "The gap in r²SCAN+rVV10 is typically 20 to 30% too narrow, by our tests.", "With spin–orbit coupling a gap in r²SCAN+rVV10 is usually too narrow, so it needn't be nearer the real one than the gap without."], "values": {"formation_energy_eV_per_atom": -1.69, "energy_above_hull_meV_per_atom": 20, "cohesive_energy_eV_per_atom": 4.43, "band_gap_eV": 1.86, "gap_is_direct": false, "least_direct_gap_eV": 1.94, "density_g_per_cm3": 4.15, "volume_Å3_per_atom": 27.64, "magnetic_order": "none", "formation_energy_with_spin_orbit_eV_per_atom": -1.697, "band_gap_with_spin_orbit_eV": 1.62, "least_direct_gap_with_spin_orbit_eV": 1.7, "dimensions_of_bonding": 3, "is_polar": false, "nearest_neighbours_Å": {"Pa–S": 2.56, "Na–S": 2.87, "Rb–S": 3.21}, "neighbours": {"Rb1": "6 S (4 at 3.39 and 2 at 3.47 Å) [RbS₆ octahedron, angles 76 to 104°]", "Rb2": "6 S (2 at 3.21 and 4 at 3.24 Å)", "Na": "6 S (2 at 2.87 and 4 at 2.92 Å) [NaS₆ octahedron, angles 80 to 100°]", "Pa": "6 S (2 at 2.56 and 4 at 2.74 Å) [PaS₆ octahedron, angles 81 to 99°]", "S1": "1 Pa at 2.56 Å, 2 Na at 2.92 Å and 3 Rb (2 at 3.24 and 1 at 3.47 Å)", "S2": "2 Pa at 2.74 Å, 1 Na at 2.87 Å and 3 Rb (1 at 3.21 and 2 at 3.39 Å)"}, "lowest_mixture_of_other_formulas": [{"formula": "Rb3PaS4", "space_group": "P2/c", "share_of_atoms": 0.667, "formation_energy_eV_per_atom": -1.719, "structure_is_by_analogy": true}, {"formula": "Na3PaS4", "space_group": "P2/c", "share_of_atoms": 0.333, "formation_energy_eV_per_atom": -1.689, "structure_is_by_analogy": true}], "energy_above_that_mixture_meV_per_atom": 20}, "structure": {"cell": {"a": 7.056, "b": 4.163, "c": 7.88, "beta": 107.2}, "sites": [["Rb", "1a", 0, 0, 0], ["Rb", "1e", 0.5, 0.5, 0], ["Na", "1f", 0, 0.5, 0.5], ["Pa", "1g", 0.5, 0, 0.5], ["S", "2m", 0.2666, 0, 0.6941], ["S", "2n", 0.2883, 0.5, 0.309]], "relaxed_in": "r²SCAN+rVV10", "before_relaxation": {"source": "a calculated one from the Alexandria database", "space_group": "P2/m", "cell": {"a": 7.222, "b": 4.213, "c": 7.947, "beta": 107.51}, "sites": [["Rb", "1a", 0, 0, 0], ["Rb", "1e", 0.5, 0.5, 0], ["Na", "1f", 0, 0.5, 0.5], ["Pa", "1g", 0.5, 0, 0.5], ["S", "2m", 0.2708, 0, 0.6917], ["S", "2n", 0.293, 0.5, 0.3107]]}}, "notes_on_the_results": {"notes": ["Through its 6 S, Na shares edges with 2 Na and 4 Pa. Through its 6 S, Pa shares edges with 4 Na and 2 Pa. That count leaves out Rb.", "No moments survive from a start with parallel spins.", "The band gap is indirect, from the zone-boundary point k = (0.5, 0, −0.5) to the zone-boundary point k = (0.5, 0.5, 0). The least direct gap lies at the zone-boundary point k = (0.5, 0.5, 0). Here k is in the reciprocal axes of the conventional cell."]}, "run_times": {"relaxation_and_ground_state": ["The learned potential PET-MAD, first guess at the structure, which DFT may not use (8 atoms): 11 s on 4 vCPUs (AMD EPYC).", "r²SCAN+rVV10 single point, 3 runs (8 atoms): from 4 s (32 k-points) to 12 s (48 k-points, spin-polarised) on 4 vCPUs (Intel Xeon), summing to 27 s.", "r²SCAN+rVV10 relaxation (8 atoms, 48 k-points, 5 steps): 14 s on 4 vCPUs (Intel Xeon).", "r²SCAN+rVV10 single point with band energies (8 atoms, 48 k-points, bands at 99 k-points): 6 s on 16 vCPUs (Intel Xeon).", "r²SCAN+rVV10 single point with band energies, 2 runs (8 atoms, 48 k-points): 8 s (bands at 10 k-points) and 10 s (bands at 28 k-points) on 4 vCPUs (Intel Xeon).", "r²SCAN+rVV10+SOC single point with band energies, 2 runs (8 atoms, 32 k-points): 5 s (with a search for the band edges over many further k-points) and 7 s (bands at 11 k-points) on 16 vCPUs.", "Together these used 9.5 vCPU-minutes."]}}